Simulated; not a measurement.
{"formula": "Bi2SiO5", "space_group": "C2/c", "property": "Seebeck coefficient against doping and temperature", "of": {"carriers": "holes"}, "method": {"name": "Boltzmann equation at a constant relaxation time, on HSE06's bands with spin–orbit coupling, as our own script fitted them to its levels and r²SCAN's", "program": "The DFT code and BoltzTraP2 26.3.1", "known_error": "In our only tests with gaps over 1 eV in r²SCAN, on three oxides and TiCoSb, whose gaps reach 2.2 eV, it fell short of all 14 measured coefficients, typically by a third. Our checks add no k-points between the lines that a note describes, so a value can occasionally be off by several times what they show, above all where many bands cross near an edge, as in a supercell."}, "notes": ["Each mass is that of one parabolic band with as many holes and the same conductivity or Seebeck coefficient.", "The values without an axis are for grains of all orientations side by side. In so low a symmetry the axes are the conductivity's principal ones, which are found anew at each doping and temperature.", "While one sign of carrier conducts, the coefficient depends on how the relaxation time changes with energy, and not on its length. The second set of values has scattering in proportion to the density of states, which in doped crystals missed measurements by more, nearly always falling short, and sometimes had the wrong sign.", "Doping only moves the Fermi level in the static crystal's bands, which is crude at 10²¹ per cm³. Phonon drag and polarons are left out, and whether the crystal can be so doped or so heated isn't calculated.", "The remaining notes are on the crystal's structure and ground state.", "With spin–orbit coupling a gap in r²SCAN is usually too narrow, so it needn't be nearer the real one than the gap without."], "caution": "Some of these results are doubtful; see the notes after them.", "structure": {"cell": {"a": 14.447, "b": 6.884, "c": 11.095, "beta": 121.52}, "sites": [["Bi", "8f", 0.0471, 0.2461, 0.4877], ["Bi", "8f", 0.1474, 0.109, 0.8406], ["Si", "8f", 0.1802, 0.4176, 0.3211], ["O", "8f", 0.0208, 0.0788, 0.9004], ["O", "8f", 0.0987, 0.5223, 0.1707], ["O", "8f", 0.1269, 0.2117, 0.3286], ["O", "8f", 0.1932, 0.4461, 0.9505], ["O", "8f", 0.1998, 0.1151, 0.6569]], "relaxed_in": "r²SCAN", "starting_structure": "a calculated one from the Alexandria database"}, "values": {"net_doping_per_cm3": [1e+18, 1e+19, 1e+20, 1e+21], "seebeck_coefficient_microvolt_per_K": {"300 K": [763, 564, 366, 171], "600 K": [811, 613, 414, 214], "900 K": [834, 636, 437, 237]}, "seebeck_coefficient_with_scattering_by_density_of_states_microvolt_per_K": {"300 K": [739, 541, 344, 153], "600 K": [803, 605, 406, 210], "900 K": [841, 643, 445, 248]}, "seebeck_coefficient_by_axis_microvolt_per_K": {"best conducting": {"300 K": [780, 581, 382, 182], "600 K": [817, 619, 420, 219], "900 K": [836, 637, 438, 237]}, "second": {"300 K": [737, 538, 341, 150], "600 K": [800, 602, 404, 207], "900 K": [833, 634, 436, 238]}, "third": {"300 K": [770, 571, 373, 173], "600 K": [811, 612, 413, 212], "900 K": [834, 636, 437, 237]}}, "conductivity_over_relaxation_time_1e18_per_ohm_m_s": {"300 K": [0.0056, 0.056, 0.56, 5.4], "600 K": [0.0045, 0.045, 0.45, 4.2], "900 K": [0.0036, 0.036, 0.36, 3.4]}, "conductivity_over_relaxation_time_by_axis_1e18_per_ohm_m_s": {"best conducting": {"300 K": [0.0083, 0.083, 0.84, 8.5], "600 K": [0.0072, 0.072, 0.72, 7.0], "900 K": [0.006, 0.06, 0.59, 5.7]}, "second": {"300 K": [0.0061, 0.061, 0.6, 5.1], "600 K": [0.0042, 0.042, 0.41, 3.8], "900 K": [0.0033, 0.033, 0.33, 3.1]}, "third": {"300 K": [0.0025, 0.025, 0.25, 2.4], "600 K": [0.002, 0.02, 0.2, 1.9], "900 K": [0.0016, 0.016, 0.16, 1.5]}}, "fermi_level_below_the_valence_band_top_eV": {"300 K": [-0.17, -0.11, -0.05, 0.02], "600 K": [-0.39, -0.27, -0.15, -0.03], "900 K": [-0.63, -0.45, -0.27, -0.08]}, "conductivity_mass_in_electron_masses": {"300 K": [5.0, 5.0, 5.0, 5.3], "600 K": [6.3, 6.3, 6.3, 6.6], "900 K": [7.8, 7.8, 7.8, 8.2]}, "seebeck_mass_in_electron_masses": {"300 K": [8.1, 8.0, 8.0, 7.4], "600 K": [5.8, 5.8, 5.8, 5.4], "900 K": [4.7, 4.7, 4.6, 4.4]}, "highest_power_factor_over_relaxation_time_1e10_W_per_m_K2_s": {"300 K": 16, "600 K": 19, "900 K": 19}, "doping_at_that_power_factor_per_cm3": {"300 K": 1e+21, "600 K": 1e+21, "900 K": 1e+21}, "seebeck_coefficient_at_that_power_factor_microvolt_per_K": {"300 K": 174, "600 K": 214, "900 K": 237}, "gap_of_these_bands_eV": 3.73}, "ground_state": {"method": "r²SCAN", "program": "dft", "energy_above_hull_meV_per_atom": 49, "magnetic_order": "none"}, "notes_on_the_results": {"notes": ["The bands are r²SCAN's, corrected by a fit to HSE06's own levels at 36 k-points. Near the edges the fit misses a point that is left out of it by about 5 meV, on average.", "The bands have a gap of 3.73 eV, against a gap of 2.99 eV in r²SCAN with spin–orbit coupling.", "Within 0.3 eV of their top, the valence bands have maxima at a point near k = (0, 0.3, 0) (2 valleys), at a point near k = (0.98, 0.45, −0.48) (2 valleys, 0.05 eV lower), at Γ (one valley, 0.06 eV lower), at a point near k = (0.52, 0.15, −0.32) (2 valleys, 0.15 eV lower) and further off at other points. Here k is in the reciprocal axes of the conventional cell. Valleys with a barrier of under 15 meV between them count as one. Where two bands cross, the interpolation can make the crossing look like a valley.", "The sums count the calculated bands' states within 1.2 eV of the band edges, with BoltzTraP2's limit on the Fermi function's argument (fd._FD_XMAX) set to 60. For the second set, our script finds the mean squared velocity at each energy in bins of 0.005 meV, on up to eight randomly shifted k-meshes.", "BoltzTraP2 interpolated the bands from 890 k-points that symmetry leaves distinct, and misses further points near the edges by about 1 meV. The crystal's lattice planes lie up to 9.5 Å apart, so each k-point near a band edge was put on a line of 16 across the zone, at right angles to those planes. As a check, the sums were repeated with lines of half as many, and with a Fourier series that is smoother from one line to the next, each time with other random shifts. That changes the given tables of Seebeck coefficients and conductivities by 4% or less, with a coefficient's size taken as at least 86 μV/K and at most 500.", "The highest power factor is sought among the dopings of 10¹⁷ to 10²¹ per cm³ that give the coefficient the carriers' own sign, and leave the Fermi level within 0.5 eV of the gap. At 600 and 900 K it is still rising at one of those limits.", "The remaining notes are on the crystal's structure and ground state.", "The crystal's relaxation moved far from the starting structure.", "Another structure of this formula, one from the Materials Project in space group Cmc2_1, lies 38 meV per atom below the crystal.", "Without spin–orbit coupling, a wide gap in r²SCAN of an oxide of Bi is typically within about 10% of the measured edge of absorption."]}, "run_times": {"this_property": ["r²SCAN+SOC single point with band energies, 5 runs (32 atoms, 24 k-points): from 11 s (bands at 4 k-points) to 1.9 min (bands at 48 k-points) on 16 vCPUs, summing to 4.0 min.", "Gaussian-process model of a hybrid's correction to the bands, 3 runs: 1 to 2 s each on 4 vCPUs (AMD EPYC), summing to 4 s.", "HSE06+SOC single point with band energies, 5 runs (32 atoms, 12 k-points, bands at 6 k-points, light settings): 3.0 to 6.9 min each on 32 vCPUs (Intel Xeon), summing to 20 min.", "r²SCAN+SOC single point with band energies, 14 runs (32 atoms, 24 k-points): from 63 s (bands at 59 k-points) to 17 min (bands at 58 k-points) on 16 vCPUs (Intel Xeon), summing to 51 min.", "BoltzTraP2, band interpolation and Boltzmann transport, 3 runs (32 atoms, 15 bands): from 16 s (450 irreducible k-points) to 19 s (890 irreducible k-points) on 4 vCPUs (AMD EPYC), summing to 52 s.", "BoltzTraP2, band interpolation and search for valleys (32 atoms, 15 bands, 81 irreducible k-points): 3 s on 4 vCPUs (AMD EPYC).", "Together these used 25 vCPU-hours."]}}